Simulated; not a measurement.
{"formula": "TlCuPO4", "space_group": "C2/c", "property": "relaxed structure and formation energy", "method": {"name": "r²SCAN", "program": "our DFT code", "known_error": "On oxides and halides in our tests, it missed measured formation enthalpies by 0.07 eV per atom and volumes by 1% on average. Its competing phases and elements may have used any of our builds. Put on one zero, their energies agreed within 0.13 meV per atom in nine of ten, but about one magnetic run in fifty ended in another state."}, "notes": ["A learned potential took the relaxation's first steps, and DFT finished it. No distortion of lower symmetry was looked for, except any that an order of spins or orbitals brings, so the crystal may be unstable against one.", "The values with spin–orbit coupling rest on a further run, with no atom moved and the spins started along c. All the others leave it out. In our tests on six compounds, our DFT code and VASP differed by 0.01 eV per atom on average in the coupling's effect on the formation energy.", "The hull is built from a list of measured and predicted phases of these elements, in the same method. Most of those were relaxed by a learned potential and then loosely by DFT, which in a few left the potential's cell as it was.", "In our tests the cohesive energies of 22 transition metals missed by 0.4 eV per atom on average, and a compound carries its elements' errors in proportion.", "Without spin–orbit coupling, which lowers free atoms of Tl, Pb, Bi and Po, the cohesive energy is too high.", "A label such as O1 counts that element's sites, in the structure's order.", "The formation energy is relative to hcp Tl, fcc Cu, black P (measured enthalpies usually start from red P or else from white P, which lies higher) and O₂ molecules.", "Our list of phases has no other structure of this formula, so none was compared.", "r²SCAN binds monovalent Cu in oxides too weakly against divalent Cu and the metal, by about 0.1 eV for each Cu atom in our test against measurement. So it makes Cu₂O unstable against CuO and Cu, though the real one is stable.", "r²SCAN can choose the wrong magnetic order, or give one to a crystal that really has none."], "caution": "Some of these results are doubtful; see the notes after them.", "values": {"formation_energy_eV_per_atom": -1.702, "energy_above_hull_meV_per_atom": 0, "cohesive_energy_eV_per_atom": 4.66, "band_gap_eV": 1.66, "gap_is_direct": false, "least_direct_gap_eV": 1.7, "density_g_per_cm3": 5.76, "volume_Å3_per_atom": 14.96, "magnetic_order": "antiferromagnetic", "kind_of_order_is_decided_in_this_method": true, "net_moment_μB_per_formula_unit": 0.0, "formation_energy_with_spin_orbit_eV_per_atom": -1.676, "band_gap_with_spin_orbit_eV": 1.65, "dimensions_of_bonding": 3, "is_polar": false, "nearest_neighbours_Å": {"P–O": 1.51, "Cu–O": 1.91, "Tl–O": 2.59}, "neighbours": {"Tl": "4 O at 2.59 to 3.03 Å [TlO₄, all to one side, with angles of 71 to 133°; 2 more O at 3.22 to 3.31 Å]", "Cu": "4 O (2 at 1.91 and 2 at 1.95 Å) [CuO₄ square]", "P": "4 O at 1.51 to 1.59 Å", "O1 and O2": "1 P at 1.54 to 1.55 Å, 1 Cu at 1.91 Å (P–O–Cu 126 to 127°) and 1 Tl at 2.71 to 3.03 Å", "O3": "1 P at 1.51 Å and 2 Tl at 2.59 and 2.70 Å", "O4": "1 P at 1.59 Å and 2 Cu at 1.95 Å"}, "shortest_distances_of_other_pairs_Å": {"Cu–Cu": 3.35, "Tl–Tl": 3.63}, "lowest_mixture_of_other_formulas": [{"formula": "Cu3(PO4)2", "space_group": "P-1", "share_of_atoms": 0.619, "formation_energy_eV_per_atom": -1.667, "structure_is_from": "the Materials Project"}, {"formula": "Tl3PO4", "space_group": "P6_3", "share_of_atoms": 0.381, "formation_energy_eV_per_atom": -1.68, "structure_is_from": "the Materials Project"}], "energy_above_that_mixture_meV_per_atom": -30}, "structure": {"cell": {"a": 6.737, "b": 6.938, "c": 17.953, "beta": 93.55}, "sites": [["Tl", "8f", 0.0076, 0.2056, 0.4378], ["Cu", "8f", 0.2484, 0.0755, 0.7494], ["P", "8f", 0.0299, 0.3259, 0.8538], ["O", "8f", 0.0937, 0.1409, 0.6602], ["O", "8f", 0.0944, 0.4888, 0.1616], ["O", "8f", 0.1252, 0.3314, 0.9322], ["O", "8f", 0.1965, 0.3252, 0.7948]], "relaxed_in": "r²SCAN", "before_relaxation": {"source": "a calculated one from the Materials Project", "space_group": "C2/c", "cell": {"a": 6.971, "b": 6.98, "c": 18.265, "beta": 94.7}, "sites": [["Tl", "8f", 0.0011, 0.207, 0.4379], ["Cu", "8f", 0.2481, 0.0781, 0.7492], ["P", "8f", 0.0312, 0.3283, 0.8531], ["O", "8f", 0.0893, 0.1423, 0.6607], ["O", "8f", 0.0908, 0.4859, 0.1625], ["O", "8f", 0.1246, 0.3343, 0.9316], ["O", "8f", 0.1949, 0.3276, 0.7963]]}}, "notes_on_the_results": {"notes": ["Through its 4 O, Tl shares an edge with 1 Tl, and corners with 2 Cu and 4 P. Through its 4 O, Cu shares corners with 2 Tl, 2 Cu (Cu–O–Cu 125°) and 4 P. Through its 4 O, P shares corners with 4 Tl and 4 Cu.", "The relaxed crystal is itself among the listed phases, one from the Materials Project, and the Materials Project or the COD lists a sample in its space group.", "The band gap is indirect, from a point near k = (0.11, 0.27, −0.17) to the zone-boundary point k = (0.5, 0.5, 0). The least direct gap lies at a point near k = (0.26, 0.41, −0.35). Here k is in the reciprocal axes of the conventional cell.", "Without a U, the gap in r²SCAN of a compound with moments on an open d shell can be several times too narrow."]}, "run_times": {"relaxation_and_ground_state": ["The learned potential PET-MAD, first guess at the structure, which DFT may not use (28 atoms): 14 s on 4 vCPUs (AMD EPYC).", "Our DFT code, r²SCAN single point, 19 runs (spin-polarised): from 8 s (28 atoms, 24 k-points, light settings) to 28 s (56 atoms, 25 k-points, light settings) on 16 vCPUs (AMD EPYC), summing to 5.3 min.", "Our DFT code, r²SCAN single point (28 atoms, 24 k-points, light settings): 13 s on 4 vCPUs (AMD EPYC).", "Our DFT code, r²SCAN relaxation, 6 runs (28 atoms, spin-polarised): from 26 s (100 k-points, 2 steps) to 49 s (96 k-points, 2 steps) on 16 vCPUs (AMD EPYC), summing to 3.6 min.", "Our DFT code, r²SCAN single point with band energies, 4 runs (28 atoms, spin-polarised): from 21 s (15 k-points, bands at 13 k-points) to 1.7 min (96 k-points, bands at 79 k-points) on 16 vCPUs (AMD EPYC), summing to 4.6 min.", "Our DFT code, r²SCAN+SOC single point with band energies (28 atoms, 15 k-points, bands at 13 k-points): 3.0 min on 16 vCPUs (AMD EPYC).", "Together these used 4.4 vCPU-hours."]}}